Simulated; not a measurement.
{"formula": "Mg4Sb2O9", "space_group": "P-3c1", "property": "phonon spectrum", "method": {"name": "harmonic phonons by finite displacements in r²SCAN", "program": "The DFT code for the forces and phonopy 4.13 for the interpolation, with our own scripts for the force constants and sums", "known_error": "In our tests of r²SCAN on insulators without moments, the highest optical frequency at Γ, without any longitudinal shift, was typically 1.3% from the measured one (91 crystals) and the entropy at 298 K 1.2% (62), with nine in ten within about 6 and 4%, but one soft polar mode was 30% too low."}, "notes": ["The force constants are from frozen waves at 8 distinct wavevectors, on a superlattice that is at least 17 Å across.", "The LO–TO splitting is from Born charges and ε∞ found by perturbation theory with r²SCAN.", "The optical frequencies at Γ are without the shift of the longitudinal modes.", "The sums over the modes are given whether or not the crystal survives to each temperature, and leave out anharmonicity and thermal expansion.", "An instability between the calculated wavevectors could be missed, as could a weak one to a uniform strain.", "The Debye temperature is that of a Debye spectrum with the same mean frequency, and can lie far from the usual one, which rests on the sound waves.", "The dispersion's lines are in the reciprocal axes of the conventional cell, and run from Γ up to the wave that doubles the primitive cell. A point with * is interpolated, which is least sure for the lowest branches, and can make a real mode imaginary. At ζ = 0 the longitudinal modes have their shift for that direction.", "The values leave out spin–orbit coupling.", "The remaining notes are on the crystal's structure and ground state.", "The gap in r²SCAN is typically 20 to 30% too narrow, by our tests."], "values": {"has_imaginary_modes": false, "highest_frequency_cm-1": 752, "optical_frequencies_at_gamma_cm-1": [94, 94, 99, 99, 138, 152, 152, 206, 207, 230, 238, 247, 247, 247, 266, 266, 279, 284, 284, 288, 304, 304, 306, 324, 324, 326, 326, 328, 333, 333, 347, 347, 350, 350, 352, 352, 366, 369, 372, 372, 376, 376, 391, 391, 391, 399, 399, 406, 410, 414, 420, 420, 426, 434, 434, 438, 438, 443, 443, 466, 493, 493, 494, 494, 505, 505, 526, 567, 567, 570, 570, 602, 645, 645, 646, 647, 652, 652, 661, 680, 680, 684, 684, 686, 731, 736, 737], "highest_longitudinal_frequency_at_gamma_cm-1": 752, "frequencies_at_zone_boundary_cm-1": {"A": [49, 49, 49, 49, 87, 87, 135, 135, 135, 135, 209, 209, 235, 235, 255, 255, 255, 255, 265, 265, 296, 296, 296, 296, 304, 304, 326, 326, 326, 326, 335, 335, 335, 335, 356, 356, 356, 356, 366, 366, 373, 373, 373, 373, 387, 387, 395, 395, 395, 395, 414, 414, 426, 426, 426, 426, 434, 434, 443, 443, 443, 443, 494, 494, 494, 494, 505, 505, 528, 528, 569, 569, 569, 569, 647, 647, 649, 649, 649, 649, 661, 661, 682, 682, 682, 682, 733, 733, 740, 740], "M": [117, 125, 126, 133, 145, 146, 159, 162, 162, 175, 188, 196, 219, 219, 219, 228, 239, 243, 251, 256, 268, 272, 277, 289, 294, 299, 304, 306, 308, 313, 318, 325, 325, 326, 329, 337, 338, 344, 350, 350, 356, 369, 372, 380, 381, 384, 394, 395, 402, 408, 411, 416, 416, 420, 427, 436, 444, 454, 459, 472, 472, 473, 484, 486, 491, 493, 536, 537, 537, 538, 542, 545, 589, 590, 598, 606, 638, 641, 655, 657, 659, 661, 689, 697, 700, 701, 724, 727, 731, 736], "L": [121, 121, 130, 130, 146, 146, 160, 160, 166, 166, 198, 198, 214, 214, 222, 222, 247, 247, 253, 253, 271, 271, 284, 284, 294, 294, 302, 302, 308, 308, 322, 322, 329, 329, 332, 332, 346, 346, 351, 351, 358, 358, 372, 372, 388, 388, 395, 395, 403, 403, 415, 415, 419, 419, 428, 428, 449, 449, 464, 464, 475, 475, 486, 486, 491, 491, 535, 535, 539, 539, 542, 542, 590, 590, 602, 602, 640, 640, 656, 656, 659, 659, 695, 695, 699, 699, 726, 726, 734, 734]}, "dispersion_cm-1": {"(ζ, 0, 0)": {"ζ = 0": [0, 0, 0, 94, 94, 99, 99, 138, 152, 152, 206, 207, 230, 238, 247, 247, 247, 266, 266, 279, 284, 284, 288, 304, 304, 306, 324, 324, 326, 326, 328, 333, 344, 347, 347, 350, 350, 352, 357, 366, 369, 372, 372, 376, 379, 391, 391, 391, 399, 406, 408, 410, 414, 420, 420, 426, 434, 434, 438, 440, 443, 466, 468, 493, 493, 495, 505, 505, 526, 565, 567, 570, 570, 579, 602, 645, 646, 647, 650, 652, 661, 680, 680, 684, 684, 686, 731, 736, 737, 752], "ζ = 1/4*": [74, 78, 108, 115, 123, 129, 131, 152, 157, 157, 203, 210, 224, 231, 239, 242, 244, 248, 252, 271, 282, 283, 287, 291, 297, 305, 305, 307, 312, 315, 320, 322, 327, 333, 339, 341, 342, 347, 352, 364, 369, 376, 378, 383, 389, 390, 393, 397, 398, 399, 406, 407, 415, 419, 426, 428, 437, 443, 462, 463, 467, 469, 473, 476, 492, 493, 510, 510, 557, 558, 560, 563, 577, 584, 605, 606, 642, 643, 652, 652, 663, 670, 684, 688, 691, 700, 726, 732, 736, 747], "ζ = 1/2": [117, 125, 126, 133, 145, 146, 159, 162, 162, 175, 188, 196, 219, 219, 219, 228, 239, 243, 251, 256, 268, 272, 277, 289, 294, 299, 304, 306, 308, 313, 318, 325, 325, 326, 329, 337, 338, 344, 350, 350, 356, 369, 372, 380, 381, 384, 394, 395, 402, 408, 411, 416, 416, 420, 427, 436, 444, 454, 459, 472, 472, 473, 484, 486, 491, 493, 536, 537, 537, 538, 542, 545, 589, 590, 598, 606, 638, 641, 655, 657, 659, 661, 689, 697, 700, 701, 724, 727, 731, 736]}, "(ζ, ζ, 0)": {"ζ = 0": [0, 0, 0, 94, 94, 99, 99, 138, 152, 152, 206, 207, 230, 238, 247, 247, 247, 266, 266, 279, 284, 284, 288, 304, 304, 306, 324, 324, 326, 326, 328, 333, 344, 347, 347, 350, 350, 352, 357, 366, 369, 372, 372, 376, 379, 391, 391, 391, 399, 406, 408, 410, 414, 420, 420, 426, 434, 434, 438, 440, 443, 466, 468, 493, 493, 495, 505, 505, 526, 565, 567, 570, 570, 579, 602, 645, 646, 647, 650, 652, 661, 680, 680, 684, 684, 686, 731, 736, 737, 752], "ζ = 1/3": [123, 130, 136, 136, 140, 140, 162, 162, 164, 164, 196, 203, 203, 203, 211, 211, 240, 246, 254, 254, 267, 267, 284, 284, 300, 300, 300, 312, 313, 318, 318, 321, 324, 324, 334, 334, 339, 339, 349, 349, 358, 358, 377, 377, 380, 382, 395, 398, 402, 413, 417, 417, 424, 424, 426, 426, 459, 459, 464, 464, 464, 476, 489, 489, 493, 493, 523, 530, 530, 533, 533, 542, 598, 598, 602, 602, 636, 643, 654, 654, 656, 656, 689, 701, 718, 718, 721, 721, 722, 727], "ζ = 1/2": [117, 125, 126, 133, 145, 146, 159, 162, 162, 175, 188, 196, 219, 219, 219, 228, 239, 243, 251, 256, 268, 272, 277, 289, 294, 299, 304, 306, 308, 313, 318, 325, 325, 326, 329, 337, 338, 344, 350, 350, 356, 369, 372, 380, 381, 384, 394, 395, 402, 408, 411, 416, 416, 420, 427, 436, 444, 454, 459, 472, 472, 473, 484, 486, 491, 493, 536, 537, 537, 538, 542, 545, 589, 590, 598, 606, 638, 641, 655, 657, 659, 661, 689, 697, 700, 701, 724, 727, 731, 736]}, "(0, 0, ζ)": {"ζ = 0": [0, 0, 0, 94, 94, 99, 99, 138, 152, 152, 206, 208, 230, 238, 247, 247, 247, 266, 266, 279, 284, 284, 288, 304, 304, 324, 324, 326, 326, 328, 333, 333, 347, 347, 350, 350, 352, 352, 363, 366, 371, 372, 372, 376, 376, 391, 391, 399, 399, 406, 410, 414, 420, 420, 426, 434, 434, 438, 438, 438, 443, 443, 493, 493, 495, 495, 505, 505, 526, 530, 567, 567, 570, 570, 645, 645, 646, 647, 652, 652, 661, 661, 680, 680, 684, 684, 731, 736, 737, 741], "ζ = 1/4*": [25, 25, 45, 73, 73, 117, 117, 122, 148, 148, 208, 208, 232, 238, 249, 249, 252, 262, 262, 275, 289, 289, 292, 302, 302, 320, 325, 325, 326, 326, 332, 332, 342, 342, 352, 352, 356, 356, 366, 366, 372, 372, 375, 375, 375, 392, 392, 398, 398, 399, 411, 415, 422, 422, 429, 431, 431, 437, 441, 441, 443, 443, 493, 493, 494, 494, 505, 505, 527, 530, 567, 567, 570, 570, 646, 646, 646, 647, 651, 651, 661, 661, 681, 681, 684, 684, 731, 734, 738, 741], "ζ = 1/2": [49, 49, 49, 49, 87, 87, 135, 135, 135, 135, 209, 209, 235, 235, 255, 255, 255, 255, 265, 265, 296, 296, 296, 296, 304, 304, 326, 326, 326, 326, 335, 335, 335, 335, 356, 356, 356, 356, 366, 366, 373, 373, 373, 373, 387, 387, 395, 395, 395, 395, 414, 414, 426, 426, 426, 426, 434, 434, 443, 443, 443, 443, 494, 494, 494, 494, 505, 505, 528, 528, 569, 569, 569, 569, 647, 647, 649, 649, 649, 649, 661, 661, 682, 682, 682, 682, 733, 733, 740, 740]}}, "density_of_states": {"bin_width_cm-1": 40, "percent_of_modes": [0, 1, 3, 6, 3, 6, 7, 10, 10, 10, 9, 7, 5, 5, 3, 3, 6, 4, 4]}, "mean_frequency_cm-1": 403, "mean_frequency_by_element_cm-1": {"Mg": 329, "Sb": 240, "O": 472}, "debye_temperature_of_the_mean_frequency_K": 773, "widest_gap_cm-1": 13, "branch_groups": [{"branches": 10, "range_cm-1": [0, 175], "kinetic_energy_percent": {"Sb": 69, "O": 20, "Mg": 12}}, {"branches": 80, "range_cm-1": [188, 752], "kinetic_energy_percent": {"O": 65, "Mg": 29}}], "zero_point_energy_meV_per_atom": 75.0, "vibrational_free_energy_meV_per_atom": {"50 K": 75, "100 K": 74, "200 K": 69, "298 K": 56, "600 K": -15, "1000 K": -165}, "vibrational_entropy_J_per_K_mol_atoms": {"50 K": 0.4, "100 K": 2.4, "200 K": 8.7, "298 K": 15.1, "600 K": 29.6, "1000 K": 41.7}, "isochoric_heat_capacity_J_per_K_mol_atoms": {"50 K": 1.2, "100 K": 5.2, "200 K": 13.4, "298 K": 18.1, "600 K": 22.8, "1000 K": 24.1}, "isochoric_specific_heat_at_298_K_J_per_g_K": 0.56, "mean_on_site_force_constant_N_per_m": {"Mg": 170, "Sb": 605, "O": 234}, "rms_displacement_along_one_axis_at_298_K_Å": {"Mg": 0.069, "Sb": 0.053, "O": 0.069}, "rms_displacement_along_one_axis_at_0_K_Å": {"Mg": 0.049, "Sb": 0.028, "O": 0.052}, "rms_displacement_by_axis_at_298_K_Å": {"Mg": {"c": 0.072, "perpendicular to c": 0.068}, "Sb": {"c": 0.051, "perpendicular to c": 0.053}, "O": {"c": 0.071, "perpendicular to c": 0.068}}}, "structure": {"cell": {"a": 5.169, "c": 13.962}, "sites": [["Mg", "4d", "1/3", "2/3", 0.0175], ["Mg", "4d", "1/3", "2/3", 0.3131], ["Sb", "4c", 0, 0, 0.1441], ["O", "6f", 0.2864, 0, 0.25], ["O", "12g", 0.0288, 0.3525, 0.9144]], "relaxed_in": "r²SCAN", "starting_structure": "a calculated one from the Alexandria database"}, "ground_state": {"method": "r²SCAN", "program": "dft", "energy_above_hull_meV_per_atom": 0, "magnetic_order": "none"}, "notes_on_the_results": {"notes": ["The zone's boundary is listed only where a wave doubles the cell. The softest mode there has 51% of its kinetic energy on Sb, 29% on O and 20% on Mg, and moves the atoms mostly perpendicular to c."]}, "run_times": {"this_property": ["r²SCAN single point (30 atoms, 72 k-points): 32 s on 4 vCPUs (AMD EPYC).", "r²SCAN single point, 24 runs: from 17 s (30 atoms, 72 k-points) to 62 s (60 atoms, 36 k-points) on 16 vCPUs (AMD EPYC), summing to 12 min.", "r²SCAN single point, 116 runs: from 19 s (60 atoms, 36 k-points) to 4.4 min (180 atoms, 12 k-points) on 16 vCPUs, summing to 3.2 h.", "r²SCAN DFPT permittivity and Born charges with their ground state (30 atoms, 36 k-points, further k-points of its own for the field's response): 43 s on 16 vCPUs (AMD EPYC).", "phonopy, phonon spectrum and thermal properties from given force constants (30 atoms): 9 s on 4 vCPUs (AMD EPYC).", "phonopy, phonon density of states from given force constants (30 atoms): 5 s on 4 vCPUs (AMD EPYC).", "phonopy, phonon dispersion from given force constants (30 atoms): 2 s on 4 vCPUs (AMD EPYC).", "Together these used 55 vCPU-hours."]}}